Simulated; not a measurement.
{"formula": "C", "space_group": "Fd-3m", "property": "elastic stiffness", "method": {"name": "r²SCAN, from the stresses under strains of about 1% with the atoms relaxed, at 0 K", "program": "dft", "known_error": "In our tests of r²SCAN on semiconductors and insulators without moments, the bulk modulus was typically 6% from the measured one (167 crystals), and the shear modulus 4%, mostly too high (57)."}, "notes": ["The constants are the independent ones, in Voigt's notation.", "The first three moduli are a polycrystal's, as Hill's means of Reuss's and Voigt's bounds, and they give the sound speeds and the Debye temperature. The hydrostatic bulk modulus is a single crystal's, in the limit of zero pressure. The minimum conductivity is Cahill's estimate of what vibrations alone would carry in the same solid fully disordered, at high temperature, and isn't the crystal's.", "An elastically stable crystal can still have unstable vibrations.", "The remaining notes are on the crystal's structure and ground state.", "A real form can lie above another if it is made at high pressure or temperature. DFT can also misrank two forms, as r²SCAN puts rutile above anatase, and hcp Co above bcc.", "The gap in r²SCAN is typically 20 to 30% too narrow, by our tests."], "caution": "The crystal's structure or ground state is in some doubt; see the notes after the results.", "structure": {"origin_choice": 2, "cell": {"a": 3.56}, "sites": [["C", "8a", 0.125, 0.125, 0.125]], "relaxed_in": "r²SCAN", "starting_structure": "a measured one from the Crystallography Open Database"}, "values": {"bulk_modulus_GPa": 451, "shear_modulus_GPa": 548, "young_modulus_GPa": 1171, "poisson_ratio": 0.07, "elastically_stable": true, "elastic_constants_GPa": {"C11": 1112, "C12": 120, "C44": 587}, "density_g_per_cm3": 3.54, "hydrostatic_bulk_modulus_GPa": 451, "bulk_modulus_bounds_GPa": [451, 451], "shear_modulus_bounds_GPa": [547, 550], "universal_anisotropy_index": 0.03, "bulk_over_shear_modulus": 0.82, "young_moduli_along_x_y_z_GPa": [1088, 1088, 1088], "linear_compressibilities_along_x_y_z_per_TPa": [0.74, 0.74, 0.74], "longitudinal_sound_speed_km_per_s": 18.3, "transverse_sound_speed_km_per_s": 12.5, "mean_sound_speed_km_per_s": 13.6, "debye_temperature_K": 2271, "minimum_lattice_thermal_conductivity_W_per_m_K": 7.6}, "measured": ["The measured bulk modulus is 441.8 GPa, by GHz ultrasonic interferometry, on a single crystal (quoted by Liu et al., Scientific Reports, 2017).", "The measured isotropic shear modulus is 532.6 GPa, a Hill average of the elastic constants, by GHz ultrasonic interferometry, on a single crystal (quoted by Liu et al., Scientific Reports, 2017).", "The measured isotropic Young's modulus is 1140 GPa, a Hill average of the elastic constants, by GHz ultrasonic interferometry, on a single crystal (quoted by Liu et al., Scientific Reports, 2017).", "The measured isotropic Poisson's ratio is 0.0691, from the elastic constants, on single crystals (assessed by Klein and Cardinale, Diamond and Related Materials, 1993).", "The measured hardness is 96 GPa, a Vickers hardness (quoted by Zhou et al., arXiv:0912.4942, 2009).", "The measured longitudinal speed of sound is 18.15 km/s, from the elastic moduli and density (assessed by Schmitt, Treatise on Geophysics, 2015).", "The measured transverse speed of sound is 12.35 km/s, from the shear modulus and density (assessed by Schmitt, Treatise on Geophysics, 2015).", "The measured Debye temperature is 2244 K, from elastic constants at 0 K, on a single crystal (Migliori et al., Journal of Applied Physics, 2008).", "The measured elastic constants are C₁₁ = 1079 GPa, C₁₂ = 126.6 GPa and C₄₄ = 577.6 GPa, at room temperature, by resonant ultrasound spectroscopy, on a single crystal (quoted by Tanigaki et al., Nature Communications, 2013).", "Crystals usually soften as they warm, so a modulus that is measured at room temperature tends to lie below the true one at 0 K.", "A hardness depends on the load, and on the sample's defects and grain size.", "Measured: C11 1040 GPa (diamond).", "Measured: C11 1076 GPa (diamond, 300 K).", "Measured: C12 124 GPa (cubic, single crystal).", "Measured: C12 125 GPa (diamond, 300 K).", "Measured: C12 124 GPa (diamond, single crystal, 298 K).", "Measured: C44 577.4 GPa (diamond, single crystal, Brillouin scattering).", "Measured: C44 576.6 GPa (diamond, single crystal, natural isotopic composition, 1.1% 13C, Brillouin scattering).", "Measured: C44 576 GPa (cubic, single crystal).", "Measured: Debye temperature 2230 K (diamond, low-temperature value).", "Measured: Debye temperature 1850 K (diamond, 300 K, calorimetric).", "Measured: Debye temperature 1860 K (diamond).", "Measured: Poisson's ratio 0.07 (diamond, CVD).", "Measured: Poisson's ratio 0.07 (diamond, indenter).", "Measured: Young's modulus 1140 GPa (diamond).", "Measured: Young's modulus 1141 GPa (diamond, indenter tip).", "Measured: Young's modulus 1000 GPa (diamond, 298 K).", "Measured: bulk modulus 441.8 GPa (diamond, single crystal, ultrasonic measurement).", "Measured: bulk modulus 442 GPa (diamond, ultrasonic measurement).", "Measured: bulk modulus 443 GPa (diamond, polycrystal, CVD diamond).", "Measured: density 3.5 g/cm³ (diamond, CVD).", "Measured: density 3.51 g/cm³ (diamond, type IIa).", "Measured: density 3.515 g/cm³ (diamond, 298 K).", "Measured: longitudinal speed of sound 18000 m/s (diamond, average value).", "Measured: longitudinal speed of sound 18 km/s (diamond, 293 K).", "Measured: shear modulus 530 GPa (diamond).", "Measured: shear modulus 535.7 GPa (295 K, Voigt-Reuss-Hill average of measured elastic constants).", "Measured: shear modulus 540 GPa (diamond).", "Measured: transverse speed of sound 12.3 km/s (diamond, derived from measured elastic constants).", "Measured: transverse speed of sound 12.31 km/s (cubic, 298 K, quasi-isotropic)."], "ground_state": {"method": "r²SCAN", "program": "dft", "energy_above_hull_meV_per_atom": 113, "magnetic_order": "none"}, "notes_on_the_results": {"notes": ["The remaining notes are on the crystal's structure and ground state.", "Another structure of this formula, a measured one (COD 1200018) in space group R-3m, whose strongest bonds, judged by their lengths, form layers, lies 113 meV per atom below the crystal."]}, "run_times": {"this_property": ["r²SCAN relaxation in a fixed cell for the elastic constants, 2 runs (2 atoms, 12×12×12 k-mesh, 3 steps): 2 to 8 s each on 4 vCPUs (Intel Xeon)."]}}